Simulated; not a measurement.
{"formula": "Cd2ScTaO6", "space_group": "P2_1/c", "property": "electric field gradients and quadrupole couplings", "method": {"name": "r²SCAN", "program": "dft", "known_error": "In our tests on 74 crystals, 83 quadrupole couplings of various elements lay typically 10% from the measured ones, and within 25% four times in five, though small ones can be far off."}, "notes": ["The gradients are for atoms at rest. Vzz is the tensor's principal value of largest size. A coupling is the size of eQVzz/h, for the isotope's tabulated quadrupole moment Q (Stone, IAEA, INDC(NDS)-0833, 2021). A site's number counts its element's sites in the structure's order.", "Spin–orbit coupling is left out, which can move the gradients at and beside Ta. In our tests it moved some heavy elements' by next to nothing, and Bi's in Bi₂Se₃ by over half.", "The remaining notes are on the crystal's structure and ground state.", "In a wide-gap oxide of Ti, V, Nb, Ta, Mo or W, the gap in r²SCAN is typically 0 to 15% below the measured edge of absorption, by our tests."], "structure": {"cell": {"a": 5.437, "b": 5.593, "c": 9.556, "beta": 124.58}, "sites": [["Cd", "4e", 0.2604, 0.0453, 0.7499], ["Sc", "2a", 0, 0, 0], ["Ta", "2d", 0.5, 0, 0.5], ["O", "4e", 0.1523, 0.0434, 0.2577], ["O", "4e", 0.2543, 0.6898, 0.0533], ["O", "4e", 0.3741, 0.2037, 0.0587]], "relaxed_in": "r²SCAN", "starting_structure": "a calculated one from the Alexandria database"}, "values": {"sites": {"Cd": {"Vzz_1e21_V_per_m2": -6.3, "asymmetry": 0.11}, "Sc": {"Vzz_1e21_V_per_m2": 1.31, "asymmetry": 0.51, "Vzz_axis": "at 76° to its shortest bond (to O)", "isotope": "45Sc", "quadrupole_coupling_size_MHz": 6.99, "highest_NQR_line_MHz": 1.46}, "Ta": {"Vzz_1e21_V_per_m2": 7.56, "asymmetry": 0.4, "isotope": "181Ta", "quadrupole_coupling_size_MHz": 579, "highest_NQR_line_MHz": 122}, "O1": {"Vzz_1e21_V_per_m2": 2.34, "asymmetry": 0.39, "isotope": "17O", "quadrupole_coupling_size_MHz": 1.45, "highest_NQR_line_MHz": 0.422}, "O2": {"Vzz_1e21_V_per_m2": 1.34, "asymmetry": 0.75, "isotope": "17O", "quadrupole_coupling_size_MHz": 0.828, "highest_NQR_line_MHz": 0.228}, "O3": {"Vzz_1e21_V_per_m2": 1.61, "asymmetry": 0.42, "isotope": "17O", "quadrupole_coupling_size_MHz": 0.998, "highest_NQR_line_MHz": 0.29}}}, "ground_state": {"method": "r²SCAN", "program": "dft", "energy_above_hull_meV_per_atom": 0, "magnetic_order": "none"}, "run_times": {"this_property": ["r²SCAN single point with electric field gradients (20 atoms, 160 k-points): 6 s on 16 vCPUs (AMD EPYC)."]}}